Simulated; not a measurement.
{"formula": "Pd2Au", "space_group": "I4/mmm", "property": "orbital make-up of the electronic states", "method": {"name": "r²SCAN, with Löwdin's projections of the states", "program": "our DFT code", "known_error": "In our tests on 61 crystals, our DFT code and VASP agreed within 0.05 eV on a centre and 1 point on a share nine times in ten, but another choice of orbitals often changes a share by 10 to 60% of itself, and typically moves a centre by 0.1 eV, or by 0.3 for an early metal's d and 0.7 for a metal's p."}, "notes": ["Our DFT code projects the states on free atoms' orbitals, made orthogonal by Löwdin's method, and our own script averages over energy, so counts and shares are approximate.", "A shell's centre is the mean energy of the middle 80% of its filled states, over all its element's atoms, and its marks are the means around their 10% and 90% points. Its count includes its share of the bonds, so a formally empty shell has one too.", "Energies are from the Fermi level, and states are counted down to −12 eV. A shell may have gaps between its marks, so its centre is a mean and needn't be a level. Weight in a distant band can pull a mark far out, and the centre too.", "Densities of states are of both spins, and are converged to about 5%, except beside narrow peaks and in dips. Those at the Fermi level are averaged over about 0.1 eV, so beside a steep edge they take in its tail.", "The rest of the states lies in shells that aren't named, such as most elements' outer s, or in no orbital, as between the atoms. Most metals' empty p shells aren't projected on, so their neighbours' counts and shares take in part of that weight.", "These states are calculated without spin–orbit coupling, which would split Au 5d."], "values": {"filled_shells": {"Pd 4d": {"electrons_per_atom": 9.3, "centre_eV": -2.18, "lower_mark_eV": -4.5, "upper_mark_eV": -0.4}, "Au 5d": {"electrons_per_atom": 9.7, "centre_eV": -3.97, "lower_mark_eV": -5.7, "upper_mark_eV": -1.4}}, "states_at_the_fermi_level_per_eV_per_atom": 1.2, "mean_states_per_eV_per_atom_in_ranges_from_the_fermi_level": {"−1.5 to 0 eV": 1.79, "−0.3 to 0 eV": 1.86, "0 to 0.3 eV": 0.64, "0 to 1.5 eV": 0.34}, "shares_at_the_fermi_level_percent": {"Pd 4d": 85, "Au 5d": 9, "the rest": 7}, "states_at_the_fermi_level_per_eV_per_atom_of_its_element": {"Pd 4d": 1.53, "Au 5d": 0.31}}, "structure": {"cell": {"a": 2.806, "c": 12.017}, "sites": [["Pd", "4e", 0, 0, 0.3302], ["Au", "2a", 0, 0, 0]], "relaxed_in": "r²SCAN", "starting_structure": "a calculated one from the Alexandria database"}, "ground_state": {"method": "r²SCAN", "program": "our DFT code", "energy_above_hull_meV_per_atom": 23, "magnetic_order": "none"}, "notes_on_the_results": {"notes": ["Within 1.5 eV of the Fermi level the density of states, per eV and atom and averaged over about 0.1 eV, is highest (2.23) at −0.40 eV. Within 1.5 eV of the Fermi level it is lowest (0.25) at the upper end of that range.", "The remaining notes are on the crystal's structure and ground state.", "Another structure of this formula, one from Alexandria in space group Immm, lies 10 meV per atom below the crystal."]}, "run_times": {"this_property": ["Our DFT code, r²SCAN single point with density of states (3 atoms, 13×13×13 k-mesh, 24×24×24 k-mesh for the density of states): 29 s on 4 vCPUs (AMD EPYC)."]}}